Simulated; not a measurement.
{"formula": "Sr3TaAs3O", "space_group": "Pnma", "property": "relaxed structure and formation energy", "method": {"name": "r²SCAN+rVV10", "program": "dft", "known_error": "On compounds with a large volume per atom in our tests, it missed measured formation enthalpies by 0.06 eV per atom and volumes by 1.7% on average. Its competing phases and elements may have used any of our builds. Put on one zero, their energies agreed within 0.13 meV per atom in nine of ten, but about one magnetic run in fifty ended in another state."}, "notes": ["A learned potential took the relaxation's first steps, and DFT finished it. No distortion of lower symmetry was looked for, except any that an order of spins or orbitals brings, so the crystal may be unstable against one.", "The values with spin–orbit coupling rest on a further run, with no atom moved. All the others leave it out.", "The hull is built from a list of measured and predicted phases of these elements, in the same method. Most of those were relaxed by a learned potential and then loosely by DFT, which in a few left the potential's cell as it was.", "In our tests the cohesive energies of 22 transition metals missed by 0.4 eV per atom on average, and a compound carries its elements' errors in proportion.", "A label such as Sr1 counts that element's sites, in the structure's order.", "Our list of phases has no other structure of this formula, so none was compared.", "The gap in r²SCAN+rVV10 is typically 20 to 30% too narrow, by our tests."], "values": {"formation_energy_eV_per_atom": -1.694, "energy_above_hull_meV_per_atom": 0, "cohesive_energy_eV_per_atom": 4.97, "band_gap_eV": 1.55, "gap_is_direct": false, "least_direct_gap_eV": 1.58, "density_g_per_cm3": 5.15, "volume_Å3_per_atom": 27.61, "magnetic_order": "none", "formation_energy_with_spin_orbit_eV_per_atom": -1.694, "band_gap_with_spin_orbit_eV": 1.52, "least_direct_gap_with_spin_orbit_eV": 1.56, "dimensions_of_bonding": 3, "is_polar": false, "nearest_neighbours_Å": {"Ta–O": 1.87, "Ta–As": 2.44, "Sr–O": 2.51}, "neighbours": {"Sr1": "1 O at 2.52 Å and 5 As at 3.05 to 3.23 Å [SrOAs₅ octahedron, angles 72 to 111°]", "Sr2": "1 O at 2.51 Å and 5 As at 3.14 to 3.41 Å [SrOAs₅ octahedron, angles 72 to 111°]", "Ta": "1 O at 1.87 Å and 3 As (1 at 2.44 and 2 at 2.46 Å) [TaOAs₃, with angles of 104, 105, 109 and 123°]", "As1": "1 Ta at 2.44 Å and 5 Sr at 3.05 to 3.23 Å", "As2": "1 Ta at 2.46 Å and 5 Sr at 3.14 to 3.41 Å", "O": "1 Ta at 1.87 Å and 3 Sr (2 at 2.51 and 1 at 2.52 Å)"}, "shortest_distances_of_other_pairs_Å": {"Sr–Ta": 3.55, "Sr–Sr": 3.99}, "lowest_mixture_of_other_formulas": [{"formula": "Sr5As4", "space_group": "Cmce", "share_of_atoms": 0.45, "formation_energy_eV_per_atom": -1.361, "structure_is_by_analogy": true}, {"formula": "Sr5Ta4O15", "space_group": "P-3c1", "share_of_atoms": 0.2, "formation_energy_eV_per_atom": -3.387, "structure_is_from": "the Materials Project"}, {"formula": "TaAs", "space_group": "I4_1md", "share_of_atoms": 0.183, "formation_energy_eV_per_atom": -0.661, "structure_is_from": "the Materials Project"}, {"formula": "SrAs", "space_group": "P-62m", "share_of_atoms": 0.167, "formation_energy_eV_per_atom": -1.297, "structure_is_from": "the Materials Project"}], "energy_above_that_mixture_meV_per_atom": -66}, "measured": ["Measured at an unlisted temperature: a = 6.398 Å, b = 10.685 Å and c = 12.966 Å (Zeitschrift für Kristallographie - New Crystal Structures 216, 499, 2001; COD 8101144). The relaxed volume is 0.3% smaller. In the measured cell, the relaxed fractional coordinates put every atom within 0.03 Å of its measured place.", "Measured: volume 27.70 Å³/atom (293 K, diffraction)."], "structure": {"cell": {"a": 6.392, "b": 10.68, "c": 12.94}, "sites": [["Sr", "4c", 0.2321, 0.25, 0.1287], ["Sr", "8d", 0.2471, 0.5436, 0.3717], ["Ta", "4c", 0.1584, 0.25, 0.5488], ["As", "4c", 0.2366, 0.25, 0.3642], ["As", "8d", 0.2378, 0.5481, 0.1238], ["O", "4c", 0.3657, 0.25, 0.9456]], "relaxed_in": "r²SCAN+rVV10", "before_relaxation": {"source": "a measured one from the Crystallography Open Database", "space_group": "Pnma", "cell": {"a": 6.398, "b": 10.685, "c": 12.966}, "sites": [["Sr", "4c", 0.2312, 0.25, 0.1283], ["Sr", "8d", 0.246, 0.5436, 0.3717], ["Ta", "4c", 0.1589, 0.25, 0.5484], ["As", "4c", 0.2371, 0.25, 0.3634], ["As", "8d", 0.2364, 0.5483, 0.1235], ["O", "4c", 0.365, 0.25, 0.9439]]}}, "notes_on_the_results": {"notes": ["Through its 5 As and 1 O, Sr1 shares edges with 10 Sr and 1 Ta, and corners with 2 Sr (Sr–As–Sr 177°) and 4 Ta. Through its 5 As and 1 O, Sr2 shares edges with 8 Sr and 2 Ta, and corners with 6 Sr (Sr–O/As–Sr 123 to 177°) and 2 Ta. Through its 3 As and 1 O, Ta shares edges with 5 Sr, and corners with 8 Sr.", "The formation energy is relative to fcc Sr (ferromagnetic in r²SCAN+rVV10, unlike the real metal; the moments lower that metal by about 8 meV per Sr atom), bcc Ta, grey As and O₂ molecules.", "The relaxed crystal is itself among the listed phases, one from the Materials Project, and the Materials Project or the COD lists a sample in its space group.", "No moments survive from a start with parallel spins.", "The band gap is indirect, from a point near k = (0, 0.17, 0) to a point near k = (0, 0.35, 0.16). At their nearest, the two edges' k-points lie 0.14 Å⁻¹ apart. The least direct gap lies at a point near k = (0, 0.31, 0.1). Here k is in the reciprocal axes of the conventional cell."]}, "run_times": {"relaxation_and_ground_state": ["The learned potential PET-MAD, first guess at the structure, which DFT may not use (32 atoms): 12 s on 4 vCPUs (Intel Xeon).", "r²SCAN+rVV10 single point, 2 runs (32 atoms): 18 s (12 k-points, spin-polarised) and 26 s (54 k-points) on 16 vCPUs (AMD EPYC).", "r²SCAN+rVV10 single point (32 atoms, 12 k-points): 36 s on 4 vCPUs (AMD EPYC).", "r²SCAN+rVV10 relaxation (32 atoms, 12 k-points, 5 steps): 19 s on 16 vCPUs (AMD EPYC).", "r²SCAN+rVV10 single point with band energies, 4 runs (32 atoms, 12 k-points): from 16 s (bands at 10 k-points) to 38 s (bands at 40 k-points) on 16 vCPUs (AMD EPYC), summing to 1.7 min.", "r²SCAN+rVV10+SOC single point with band energies (32 atoms, 12 k-points, bands at 15 k-points): 66 s on 16 vCPUs (AMD EPYC).", "Together these used 65 vCPU-minutes."]}}